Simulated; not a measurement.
{"formula": "BaSr5Zn4", "space_group": "P4/mmm", "property": "relaxed structure and formation energy", "method": {"name": "r²SCAN", "program": "dft", "known_error": "On alloys and other crystals with few anions or none in our tests, it missed measured formation enthalpies by 0.05 eV per atom and volumes by 1.5% on average. Its competing phases and elements may have used any of our builds. Put on one zero, their energies agreed within 0.13 meV per atom in nine of ten, but about one magnetic run in fifty ended in another state."}, "notes": ["A learned potential took the relaxation's first steps, and DFT finished it. No distortion of lower symmetry was looked for, except any that an order of spins or orbitals brings, so the crystal may be unstable against one.", "The hull is built from a list of measured and predicted phases of these elements, in the same method. Most of those were relaxed by a learned potential and then loosely by DFT, which in a few left the potential's cell as it was.", "The states at the Fermi level are averaged over about 0.1 eV.", "A label such as Sr1 counts that element's sites, in the structure's order.", "The formation energy is relative to bcc Ba, fcc Sr (ferromagnetic in r²SCAN, unlike the real metal; the moments lower that metal by about 8 meV per Sr atom) and hcp Zn.", "Our list of phases has no other structure of this formula, so none was compared."], "caution": "Some of these results are doubtful; see the notes after them.", "structure": {"cell": {"a": 3.942, "c": 22.458}, "sites": [["Ba", "1a", 0, 0, 0], ["Sr", "1d", 0.5, 0.5, 0.5], ["Sr", "2h", 0.5, 0.5, 0.1596], ["Sr", "2h", 0.5, 0.5, 0.3288], ["Zn", "2g", 0, 0, 0.2414], ["Zn", "2g", 0, 0, 0.4153]], "relaxed_in": "r²SCAN", "before_relaxation": {"source": "a calculated one from the Alexandria database", "space_group": "P4/mmm", "cell": {"a": 3.976, "c": 22.179}, "sites": [["Ba", "1a", 0, 0, 0], ["Sr", "1d", 0.5, 0.5, 0.5], ["Sr", "2h", 0.5, 0.5, 0.1548], ["Sr", "2h", 0.5, 0.5, 0.3267], ["Zn", "2g", 0, 0, 0.2382], ["Zn", "2g", 0, 0, 0.4147]]}}, "values": {"formation_energy_eV_per_atom": -0.125, "energy_above_hull_meV_per_atom": 38, "cohesive_energy_eV_per_atom": 1.82, "band_gap_eV": 0.0, "states_at_fermi_level_per_eV_per_atom": 0.76, "unenhanced_sommerfeld_coefficient_mJ_per_K2_per_mol_of_atoms": 1.79, "density_g_per_cm3": 3.98, "volume_Å3_per_atom": 34.9, "magnetic_order": "ferromagnetic", "kind_of_order_is_decided_in_this_method": false, "net_moment_μB_per_formula_unit": 0.31, "dimensions_of_bonding": 3, "is_polar": false, "nearest_neighbours_Å": {"Sr–Zn": 3.34, "Ba–Ba": 3.94}, "neighbours": {"Ba": "4 Ba at 3.94 Å and 8 Sr at 4.54 Å [distorted cuboctahedron]", "Sr1": "8 Zn at 3.37 Å and 6 Sr (2 at 3.84 and 4 at 3.94 Å)", "Sr2": "4 Zn at 3.34 Å, 5 Sr (1 at 3.80 and 4 at 3.94 Å) and 4 Ba at 4.54 Å", "Sr3": "8 Zn (4 at 3.40 and 4 at 3.41 Å) and 6 Sr (1 at 3.80, 1 at 3.84 and 4 at 3.94 Å)", "Zn1": "8 Sr (4 at 3.34 and 4 at 3.41 Å)", "Zn2": "8 Sr (4 at 3.37 and 4 at 3.40 Å)"}, "shortest_distances_of_other_pairs_Å": {"Zn–Zn": 3.8}, "lowest_mixture_of_other_formulas": [{"formula": "SrZn", "space_group": "Pnma", "share_of_atoms": 0.709, "formation_energy_eV_per_atom": -0.201, "structure_is_from": "the Materials Project"}, {"formula": "BaSr17", "space_group": "C2/m", "share_of_atoms": 0.154, "formation_energy_eV_per_atom": -0.006, "structure_is_by_analogy": true}, {"formula": "Ba2Zn", "space_group": "I4/mmm", "share_of_atoms": 0.137, "formation_energy_eV_per_atom": -0.149, "structure_is_from": "the Materials Project"}], "energy_above_that_mixture_meV_per_atom": 38}, "notes_on_the_results": {"notes": ["The relaxed crystal is itself among the listed phases, one from Alexandria.", "The magnetic order is undecided, since the lowest states are too close to rank with confidence. DFT often gives a metal weak moments that the real one lacks, so this one's may not be real."]}, "run_times": {"relaxation_and_ground_state": ["The learned potential PET-MAD, first guess at the structure, which DFT may not use (10 atoms): 12 s on 4 vCPUs (AMD EPYC).", "r²SCAN single point, 9 runs (10 atoms): from 13 s (98 k-points, light settings) to 87 s (162 k-points, spin-polarised, light settings) on 4 vCPUs (AMD EPYC), summing to 5.8 min.", "r²SCAN single point, 8 runs (spin-polarised): from 11 s (20 atoms, 50 k-points, light settings) to 57 s (20 atoms, 162 k-points) on 16 vCPUs (AMD EPYC), summing to 3.1 min.", "r²SCAN relaxation (10 atoms, 128 k-points, spin-polarised, 4 steps): 25 s on 16 vCPUs (AMD EPYC).", "r²SCAN single point with band energies (10 atoms, 324 k-points, bands at 77 k-points, spin-polarised): 44 s on 16 vCPUs (AMD EPYC).", "Together these used 93 vCPU-minutes."]}}